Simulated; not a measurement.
{"formula": "WSe2", "space_group": "P6_3/mmc", "property": "spin–orbit splittings at the band edges", "method": {"name": "r²SCAN with spin–orbit coupling", "program": "dft", "known_error": "In our tests on 11 semiconductors with no atom heavier than tellurium, r²SCAN's split-off energies were typically 5% under the measured ones (in Carrier and Wei, arXiv:cond-mat/0403409), while its gaps are usually too narrow, and its spin splittings have had only one test against measurement (Sakano et al., arXiv:1205.3005)."}, "notes": ["The bands, and so the gap, were made self-consistent with spin–orbit coupling, with no atom moved.", "The crystal has an inversion, which with time reversal keeps every level twofold, so no band's spins are split.", "Coordinates of k are in the reciprocal axes of the conventional cell.", "The remaining notes are on the crystal's structure and ground state.", "The gap in r²SCAN+rVV10 is typically 20 to 30% too narrow, by our tests."], "structure": {"cell": {"a": 3.3, "c": 13.15}, "sites": [["W", "2c", "1/3", "2/3", 0.25], ["Se", "4f", "1/3", "2/3", 0.6233]], "relaxed_in": "r²SCAN+rVV10", "starting_structure": "a measured one from the Crystallography Open Database"}, "values": {"r²SCAN_gap_without_the_coupling_eV": 1.14, "r²SCAN_gap_with_the_coupling_eV": 1.07, "valence_top_at": "Γ", "conduction_bottom_at": "near k = (0.18, 0.18, 0)", "valence_spin_splitting_meV": 0, "valence_spin_splitting_coefficient_α_eV_Å": 0, "conduction_spin_splitting_meV": 0, "conduction_spin_splitting_coefficient_α_eV_Å": 0}, "measured": ["The measured band gap is 1.25 eV, an indirect gap, at an unstated temperature, taken here to be of the form with space group P6_3/mmc (quoted by Guo et al., Structural Dynamics, 2022).", "The measured spin–orbit splitting of the valence-band top is 0.49 eV, at K, at about 30 K, by angle-resolved photoemission, on a single crystal (Zhao et al., arXiv:1912.03893, 2019).", "A measured gap includes the effects of vibrations and of spin–orbit coupling, which usually narrow it, and an optical one is lower again by the exciton's binding. Where the gap is indirect, a value that isn't said to be direct or indirect may be the lowest direct gap.", "Measured: band gap 1.3 eV (2H, time-resolved ARPES).", "Measured: band gap 1.2 eV (n-type)."], "ground_state": {"method": "r²SCAN+rVV10", "program": "dft", "energy_above_hull_meV_per_atom": 0, "magnetic_order": "none"}, "notes_on_the_results": {"notes": ["Without the coupling, neither edge is a threefold level that lies clear of the other bands, so no split-off energy is given."]}, "run_times": {"this_property": ["r²SCAN single point, 2 runs (6 atoms): 3 s (98 k-points) and 3 s (363 k-points) on 4 vCPUs (AMD EPYC).", "r²SCAN single point with band energies, 2 runs (6 atoms, 98 k-points): 4 s (bands at 27 k-points) and 5 s (bands at 70 k-points) on 4 vCPUs (AMD EPYC).", "r²SCAN+SOC single point with band energies (6 atoms, 98 k-points, with a search for the band edges): 22 s on 16 vCPUs (AMD EPYC).", "Together these used 6.9 vCPU-minutes."]}}